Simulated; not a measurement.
{"formula": "BaPdWO6", "space_group": "P312", "property": "effective masses", "method": {"name": "r²SCAN without spin–orbit coupling or phonons, as the bare bands' conductivity masses, averaged over each edge's carriers at 300 K", "program": "The DFT code and BoltzTraP2 26.3.1", "known_error": "We have no test on the edges of a gap that may lie between d levels, whose masses depend strongly on the functional."}, "notes": ["A carrier's mass is the harmonic mean over directions.", "The distance to the next band is the least at one k-point, among the states within 0.1 eV of the edge.", "Spin–orbit coupling on its heavy atoms can change the masses markedly.", "Coordinates of k are in the reciprocal axes of the conventional cell.", "The remaining notes are on the crystal's structure and ground state.", "In our tests on compounds of Rh, Ir, Pd, Pt or Au with oxygen or a halogen, the gap in r²SCAN was typically 30 to 50% narrower than HSE06's, which may itself be too wide."], "structure": {"cell": {"a": 5.256, "c": 5.719}, "sites": [["Ba", "1a", 0, 0, 0], ["Pd", "1d", "1/3", "2/3", 0.5], ["W", "1f", "2/3", "1/3", 0.5], ["O", "6l", 0.3895, 0.0112, 0.6897]], "relaxed_in": "r²SCAN", "starting_structure": "a calculated one from the Alexandria database"}, "values": {"electron_mass_mₑ": 3.0, "electron_masses_by_direction_mₑ": {"in the ab plane": 2.1, "along c": 28}, "electron_density_of_states_mass_mₑ": 6.3, "effective_density_of_conduction_states_at_300_K_per_cm3": 4e+20, "conduction_bottom_at": "near k = (0.67, −0.33, 0.4)", "distance_to_the_next_conduction_band_eV": 0.29, "hole_mass_mₑ": 1.7, "hole_masses_by_direction_mₑ": {"in the ab plane": 1.4, "along c": 3.4}, "hole_density_of_states_mass_mₑ": 2.7, "effective_density_of_valence_states_at_300_K_per_cm3": 1.1e+20, "valence_top_at": "K", "distance_to_the_next_valence_band_eV": 0.38}, "ground_state": {"method": "r²SCAN", "program": "dft", "energy_above_hull_meV_per_atom": 79, "magnetic_order": "none"}, "run_times": {"this_property": ["r²SCAN single point with band energies, 3 runs (9 atoms, 81 k-points): from 7 s (bands at 2 k-points) to 14 s (bands at 54 k-points) on 4 vCPUs (AMD EPYC), summing to 33 s.", "r²SCAN single point with band energies, 3 runs (9 atoms, 81 k-points): from 8 s to 11 s (both of those: bands at 320 k-points) on 16 vCPUs (AMD EPYC), summing to 28 s.", "BoltzTraP2, band interpolation and Boltzmann transport (9 atoms, 4 bands, 294 irreducible k-points): 6 s on 4 vCPUs (Intel Xeon).", "Together these used 10 vCPU-minutes."]}}